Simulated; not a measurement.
{"formula": "Sr3CaIr2O9", "space_group": "P2_1/c", "property": "magnetocrystalline anisotropy and orbital moments", "method": {"name": "r²SCAN with spin–orbit coupling, by second variation with a local stand-in for r²SCAN's exchange–correlation kernel in the spins' response", "program": "dft", "known_error": "On 20 ferromagnetic metals in our tests, given their measured structures and orders, it had the measured easy direction for 15 and the anisotropy constant within a factor of two for 10, but another order can reverse its sign."}, "notes": ["These values belong to the calculated collinear order, which may well not be the real one, and another order would have others.", "The finest k-mesh has 576 points, with 411 empty bands and a smearing of 0.1 eV.", "An element's sites are numbered as they come in the structure.", "The remaining notes are on the crystal's structure and ground state.", "Without a U, r²SCAN can turn an insulating oxide or halide with moments into a metal.", "The magnetic orders were compared without spin–orbit coupling, which is strong on Ir, and can change which is lowest.", "r²SCAN can give a metal moments that are too large, or that the real one lacks, and can choose the wrong order."], "caution": "The crystal's structure or ground state is in some doubt; see the notes after the results.", "values": {"anisotropy_constant_MJ_per_m3": null}, "structure": {"cell": {"a": 13.998, "b": 5.72, "c": 9.877, "beta": 89.95}, "sites": [["Sr", "4e", 0.0789, 0.034, 0.6686], ["Sr", "4e", 0.2521, 0.5342, 0.496], ["Sr", "4e", 0.4168, 0.0318, 0.3339], ["Ca", "2a", 0, 0, 0], ["Ca", "2b", 0.5, 0, 0], ["Ir", "4e", 0.1717, 0.5013, 0.8315], ["Ir", "4e", 0.3276, 0.0024, 0.665], ["O", "4e", 0.0712, 0.1971, 0.3986], ["O", "4e", 0.0947, 0.7308, 0.3744], ["O", "4e", 0.1147, 0.0125, 0.1559], ["O", "4e", 0.2255, 0.512, 0.0221], ["O", "4e", 0.2497, 0.2158, 0.7852], ["O", "4e", 0.2749, 0.7148, 0.7605], ["O", "4e", 0.3832, 0.2321, 0.0774], ["O", "4e", 0.4056, 0.6983, 0.0548], ["O", "4e", 0.4272, 0.0117, 0.799]], "relaxed_in": "r²SCAN", "starting_structure": "a measured one from the Crystallography Open Database"}, "ground_state": {"method": "r²SCAN", "program": "dft", "energy_above_hull_meV_per_atom": 6, "magnetic_order": "ferromagnetic", "kind_of_order_is_decided_in_this_method": false}, "notes_on_the_results": {"notes": ["None of the figures below is given as a value, since it is an oxide or a halide that comes out as a metal, which is often false and then spoils the anisotropy.", "Spin–orbit coupling is added to the collinear state by second variation. In r²SCAN the spin moments within atomic spheres are Ir1 0.82, Ir2 0.82, O1 0.13, O2 0.13, O3 0.13, O4 0.22, O5 0.22, O6 0.21, O7 0.13, O8 0.13, O9 0.13 μB. The net spin moment gives μ₀M = 0.24 T.", "The easiest direction comes out as [1 0 −0.98]. Spins along [0.49 0 1] cost 1.81 meV per magnetic atom more, and along b, the hardest, 2.44. The barrier between the first two is K = 2.94 MJ/m³, to within about 0.09 from the k-points and their smearing.", "Orbital moments within atomic spheres, in second variation, with the spins along [1 0 −0.98] and then along [0.49 0 1], and positive where parallel to the atom's spin: Ir1 0.080 and 0.087; Ir2 0.082 and 0.085; O1 0.013 and 0.014; O2 0.013 and 0.013; O3 0.015 and 0.014; O4 0.020 and 0.007; O5 0.013 and 0.019; O6 0.013 and 0.019; O7 0.014 and 0.013; O8 0.014 and 0.013; O9 0.014 and 0.010 μB.", "The remaining notes are on the crystal's structure and ground state.", "The magnetic order is undecided, since the lowest states are too close to rank with confidence.", "By the formula's charges, its Ir has four 5d electrons, and in an octahedron spin–orbit coupling usually leaves such an ion with no moment (J = 0). So the real crystal may well have no moments on Ir, and no order of them. In our tests K₂OsBr₆ and Ba₂YIrO₆ kept their moments even with the coupling, though both are really non-magnetic (Warzanowski et al., doi:10.1103/PhysRevB.108.125120, 2023; and Hammerath et al., arXiv:1707.06027, 2017)."]}, "run_times": {"this_property": ["r²SCAN single point with force-theorem magnetic anisotropy, 2 runs (60 atoms, 72 k-points, spin-polarised): 14 min and 8.0 h (576-point k-mesh for the non-self-consistent bands) on 16 vCPUs (AMD EPYC).", "pymatgen, Ewald sums of magnetic dipoles: 1 s on 4 vCPUs (Intel Xeon).", "Together these used 132 vCPU-hours."]}}